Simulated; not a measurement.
{"formula": "K3GdF6", "space_group": "P2_1/c", "property": "relaxed structure and ground state", "method": {"name": "HSEsol", "program": "dft", "in_general": "The crystal is relaxed with density functional theory in a plane-wave PAW code, using HSEsol, a hybrid of PBEsol with a quarter of exact exchange at short range, with spin. DFT starts from a learned potential's guess (PET-MAD or PET-OMat) where that lies near the starting structure, and from the starting structure too where the guess goes far. A few collinear magnetic orders are tried wherever a moment survives, and the relaxation keeps the starting symmetry unless such an order lowers it. All this is at 0 K, for perfectly ordered crystals, without zero-point energy, spin–orbit coupling, a Hubbard U or long-range dispersion forces. Here r²SCAN relaxes each crystal first and searches its magnetic orders. HSEsol then relaxes it again on a coarser k-mesh, and its energy is corrected to the usual mesh by the change that r²SCAN shows between the two. In HSE06, where we tested it, that leaves an error of about 2 meV per atom in an insulator, and up to 20 in a metal. Where both functionals give a crystal no moments and a gap of over 0.15 eV, and r²SCAN shows that the coarser mesh displaces its structure, that is corrected in the same way.", "caveats": ["HSEsol keeps HSE06's screening length, which HSE06's authors chose partly by its agreement with 13 solids' measured band gaps, and this crystal may have been among them."]}, "values": {"volume_Å3_per_atom": 18.6, "density_g_per_cm3": 3.47, "formation_energy_eV_per_atom": -3.423, "band_gap_eV": 8.27, "least_direct_gap_eV": 8.27, "magnetic_order": "ferromagnetic", "net_spin_moment_μB_per_formula_unit": 7.0, "largest_atomic_spin_moment_μB": 6.83}, "structure": {"cell": {"a": 6.305, "b": 6.558, "c": 10.86, "beta": 124.08}, "sites": [["K", "2a", 0, 0, 0], ["K", "4e", 0.2209, 0.0542, 0.7417], ["Gd", "2d", 0.5, 0, 0.5], ["F", "4e", 0.1653, 0.1801, 0.4475], ["F", "4e", 0.2455, 0.7304, 0.4198], ["F", "4e", 0.3991, 0.0679, 0.2741]], "relaxed_in": "HSEsol", "starting_structure": "a calculated one from the Materials Project", "before_relaxation": {"space_group": "P2_1/c", "cell": {"a": 6.321, "b": 6.611, "c": 10.834, "beta": 124}, "sites": [["K", "2a", 0, 0, 0], ["K", "4e", 0.2217, 0.0571, 0.7424], ["Gd", "2d", 0.5, 0, 0.5], ["F", "4e", 0.1635, 0.1791, 0.448], ["F", "4e", 0.2471, 0.7288, 0.4207], ["F", "4e", 0.3966, 0.0674, 0.2717]]}}, "notes_on_the_results": {"notes": ["Relaxed K₃GdF₆: space group P2_1/c, 20 atoms in the primitive cell, 18.60 Å³ per atom, 3.47 g/cm³", "Neighbours: K1 has 6 F (2 at 2.55, 2 at 2.64 and 2 at 2.65 Å) [KF₆ octahedron, angles 82 to 98°]. K2 has 7 F at 2.62 to 3.12 Å [1 more F at 3.51 Å]. Gd has 6 F (2 at 2.20 and 4 at 2.21 Å) [GdF₆ octahedron]. F1 has 1 Gd at 2.20 Å and 4 K (2 at 2.55 to 2.63 and 2 at 3.01 to 3.12 Å). F2 has 1 Gd at 2.21 Å and 3 K (1 at 2.63, 1 at 2.64 and 1 at 2.82 Å). F3 has 1 Gd at 2.21 Å and 3 K (1 at 2.62, 1 at 2.65 and 1 at 2.66 Å). The shortest K–K distance is 3.64 Å and K–Gd 3.74 Å.", "Formation energy: −3.423 eV per atom, from bcc K (space group Im-3m), ferromagnetic hcp Gd (space group P6_3/mmc) and F₂ molecules.", "Magnetism: undecided, since HSEsol can't rank its best parallel and opposed orders. The results here are for the one that is ferromagnetic, with a net moment of 7.00 μB per formula unit (μ₀M = 0.439 T). The moments within atomic spheres, whose radii are about 0.4 of each atom's shortest bond and so grow with it, are Gd 6.83 μB. r²SCAN searched the magnetic orders from eight collinear starts, and its best with opposed spins was then relaxed in HSEsol too. In HSEsol that lies within 0.1 meV per Gd of parallel spins, which is too little to rank them. In r²SCAN itself, the best order with opposed spins lies within 0.1 meV per Gd of parallel spins.", "r²SCAN had relaxed the crystal to 18.87 Å³ per atom.", "Band gap (HSEsol): 8.27 eV, direct, at Γ. Both edges belong to the majority spin. On this structure r²SCAN's gap is 6.33 eV, from Γ to the zone-boundary point k = (0.5, 0, 0), and its least direct gap within one spin is 6.37 eV. Here k is in the reciprocal axes of the conventional cell."]}, "run_times": {"this_calculation": ["r²SCAN single point, 7 runs (20 atoms, spin-polarised): from 11 s (18 k-points) to 55 s (24 k-points) on 4 vCPUs, summing to 3.5 min.", "r²SCAN single point, 12 runs (spin-polarised): from 7 s (40 atoms, 12 k-points, light settings) to 38 s (40 atoms, 48 k-points) on 16 vCPUs, summing to 3.6 min.", "r²SCAN relaxation (20 atoms, 24 k-points, spin-polarised, 5 steps): 16 s on 16 vCPUs (Intel Xeon).", "HSEsol single point, 2 runs (20 atoms, 18 k-points, spin-polarised): 2.8 to 3.2 min each on 16 vCPUs (AMD EPYC).", "HSEsol single point, 2 runs (40 atoms, 9 k-points, spin-polarised): 3.0 to 3.4 min each on 32 vCPUs (AMD EPYC).", "PBEsol+U single point, 2 runs (spin-polarised): 20 s (20 atoms, 8 k-points) and 38 s (40 atoms, 9 k-points) on 4 vCPUs (Intel Xeon).", "HSEsol relaxation (20 atoms, 18 k-points, spin-polarised, 4 steps): 9.6 min on 16 vCPUs (AMD EPYC).", "HSEsol relaxation (40 atoms, 9 k-points, spin-polarised, 4 steps): 10 min on 32 vCPUs (AMD EPYC).", "r²SCAN single point with band energies, 2 runs (20 atoms, 96 k-points, spin-polarised): 15 s (bands at 39 k-points) and 36 s (bands at 86 k-points) on 16 vCPUs (AMD EPYC).", "HSEsol single point with band energies (20 atoms, 18 k-points, bands at 3 k-points, spin-polarised): 2.4 min on 16 vCPUs (AMD EPYC).", "Together these used 15 vCPU-hours."]}}